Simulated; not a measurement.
{"material": "amorphous SiO₂/largely crystalline HfO₂ with an oxide layer of Ga, at 3.6×10¹⁴ cations/cm²", "family": "thinner and thicker dipole layers between amorphous silica and largely crystalline hafnia", "design": {"dopant": "Ga", "codopant": null, "share": 50, "cations": 4}, "added_cations_1e14_per_cm2": {"Ga": 3.63}, "method": "Learned potentials made this structure. NEP89 quenched the two films, and PET-MAD relaxed them, and then, with every mass set to 25 u, melted the middle of the stack at 5000 K, held it at 3200 K for 4.5 ps, cooled it to 1400 K in 9 ps and then to 100 K, and relaxed it. r²SCAN at 500 eV (PAW, Γ point, dipole correction) then relaxed it for up to 12 steps, towards 0.12 eV/Å. Atoms tagged 0 stayed where the potentials put them, and those tagged 2 moved as one body. The undoped stacks' and crystalline oxides' values were calculated beforehand in the DFT code, with the same PAW files. A threshold shift is the vacuum step of a blank, which is the same stack with a layer of HfO₂, less this stack's. The blank's layer has as many cations as this one. What HSE06 adds to the blank is taken from a blank with eight. No cell was tested for whether bonds still join the silica to the hafnia.", "check_against_measurements": "At this dose the method failed its check. With La, Al and Y, mean shifts from the blank were 0.165 V off, where predicting no shift gives 0.166, though the three came out in the measured order. From the stack with no layer, which wasn't the check's zero, they were 0.05 V off. The measured values were interpolated or scaled from other doses, and the other elements and quantities are unchecked at this one. No measured shift was compared for Ga.", "limits": "There is no silicon channel, gate metal or fixed charge, and the layer was put at the interface by hand. The potentials have no explicit long-range electrostatics. PET-MAD's energies favour large dipoles more than r²SCAN's do, so it probably exaggerates differences between layers. The slab's free faces can set its gap. The melt's height is fixed by an assumed volume for each oxide, which the added thickness mostly repeats.", "note": "This is one small glass. Its step scatters from glass to glass by 0.6 to 1.2 V, depending on the layer, so only the mean of many is a prediction. A state's shares are as the DFT code divides it among the atoms, and another division would give other shares.", "zero_of_the_shifts": "The blank only adds HfO₂ to HfO₂, which should shift nothing, yet its vacuum step lies 0.21 ± 0.05 V from that of the stack with no layer, for an unknown cause. So the zero of these shifts is unsure by about that much, and those from the blank were mostly more negative than the measured ones.", "threshold_shift_of_all_cells_V": {"mean": 0.1, "standard_error": 0.074, "cells": 126, "mean_from_the_stack_with_no_layer": 0.311}, "r2SCAN": {"vacuum_step_hafnia_less_silica_eV": -1.929, "slab_gap_eV": 3.871, "highest_filled_state_shares": {"Si": 0.0, "O": 0.95, "Hf": 0.04, "Ga": 0.01}, "lowest_empty_state_shares": {"Si": 0.0, "O": 0.39, "Hf": 0.61, "Ga": 0.0}, "threshold_shift_V": 0.669, "largest_force_left_eV_per_angstrom": 0.094, "dopants": {"Ga": {"effective_coordination_number": 4.15, "oxygen_bond_angstrom": 1.881, "share_of_its_oxygens_on_Si": 0.08, "share_of_its_oxygens_on_Hf": 0.77}}, "Si_O_Si_bridges": 46, "oxygens_on_one_Si": 4, "O_O_bonds": 0}, "structure_from_the_learned_potentials": {"cell_angstrom": [10.5, 10.5, 28.0], "elements": "Si O Si O O O O O O Si O O O O Si Si O Si O Si O O O O Si O Si Si O O Si O O Si Si Si O O O Si O Si O O O Si Si Si Si O O O O O O O O O O O Si Si O O Si O O Si O O O O O O O Hf Hf O O Hf O O O Hf O O Hf O Hf O O Hf O Hf O O Hf Hf O O Hf O O Hf O O O O Hf Hf Hf O O O O O Hf O Hf O O O O O O O O Hf Hf O O O Hf Hf Hf O O O O O O Hf Hf O O O O Ga Ga O Ga O O Ga", "tags": "0001010000110101000111100111100111110110010100100001100100011101111000111121211111212121212121111122121121212222111221222221121112212212122212221111111111", "positions_angstrom": [[9.522, 5.212, 6.64], [1.116, 10.161, 7.851], [8.882, 2.516, 6.633], [2.518, 9.673, 11.916], [2.77, 6.05, 5.808], [8.37, 3.069, 12.616], [8.828, 3.955, 5.856], [6.67, 3.954, 9.206], [2.35, 8.626, 5.926], [1.227, 9.735, 6.261], [1.039, 7.195, 12.889], [9.626, 5.379, 12.688], [7.623, 1.512, 6.366], [4.152, 8.336, 10.226], [9.323, 7.994, 6.58], [3.425, 4.415, 9.376], [2.025, 3.406, 5.545], [4.542, 7.228, 9.091], [2.175, 1.933, 7.596], [3.318, 0.464, 12.528], [8.558, 1.242, 10.71], [0.91, 1.777, 9.867], [2.762, 1.802, 11.747], [5.944, 7.46, 8.272], [6.15, 8.318, 6.892], [4.871, 10.473, 12.339], [10.086, 6.892, 12.291], [10.405, 8.123, 9.617], [2.875, 0.09, 9.514], [8.635, 5.38, 8.008], [1.447, 2.0, 6.139], [7.004, 9.672, 10.841], [6.236, 2.274, 11.15], [8.045, 8.158, 14.168], [9.515, 3.984, 11.906], [1.622, 2.711, 11.026], [1.71, 0.561, 5.418], [4.284, 3.081, 9.614], [6.675, 8.598, 13.305], [3.375, 7.465, 6.376], [9.518, 6.581, 5.798], [7.616, 1.843, 11.899], [7.717, 8.217, 6.472], [4.314, 5.743, 9.714], [3.365, 7.484, 8.001], [2.111, 4.739, 6.522], [2.76, 9.198, 10.364], [8.258, 4.146, 8.983], [6.875, 0.624, 7.532], [3.033, 4.495, 7.817], [9.944, 7.774, 8.086], [7.27, 0.678, 12.963], [0.422, 3.168, 12.012], [5.924, 9.937, 6.985], [8.842, 2.826, 8.231], [9.636, 9.451, 10.128], [4.935, 7.755, 5.921], [0.576, 4.932, 7.02], [10.242, 9.147, 5.892], [1.494, 8.329, 9.855], [8.286, 10.299, 10.009], [5.81, 2.665, 9.644], [5.98, 1.523, 8.525], [9.991, 6.956, 10.662], [6.397, 9.909, 12.377], [9.036, 4.252, 10.385], [9.11, 7.995, 12.958], [1.67, 0.915, 8.748], [10.326, 1.927, 6.262], [8.086, 10.448, 8.378], [2.168, 4.11, 10.363], [3.395, 3.666, 13.674], [2.225, 2.986, 16.384], [1.738, 5.646, 15.213], [1.376, 4.652, 22.578], [1.19, 10.224, 17.059], [8.381, 6.098, 21.047], [4.664, 8.785, 18.472], [6.458, 6.721, 16.959], [10.304, 7.669, 18.473], [9.752, 4.074, 17.27], [1.29, 1.03, 18.862], [6.624, 2.262, 20.572], [10.218, 2.42, 18.373], [1.369, 2.209, 22.515], [4.679, 3.413, 18.039], [3.125, 3.505, 22.154], [1.299, 6.269, 18.909], [6.626, 3.512, 22.158], [3.146, 0.571, 17.03], [4.879, 9.903, 22.574], [3.024, 2.26, 18.309], [10.123, 7.504, 20.556], [3.146, 7.325, 18.34], [8.37, 1.523, 18.766], [1.592, 8.735, 18.369], [8.378, 0.048, 16.73], [5.062, 10.266, 17.14], [6.629, 10.232, 20.761], [8.382, 9.91, 22.572], [6.499, 2.446, 18.36], [3.129, 4.976, 20.762], [1.055, 9.239, 15.391], [6.464, 7.803, 18.568], [10.125, 10.231, 20.75], [1.443, 3.546, 18.672], [3.124, 2.255, 20.566], [10.267, 6.533, 16.825], [4.879, 0.846, 21.052], [10.129, 8.758, 22.14], [1.377, 0.843, 21.039], [10.118, 2.258, 20.56], [3.698, 7.089, 13.886], [8.063, 6.76, 15.018], [8.392, 6.675, 18.723], [8.377, 2.216, 22.524], [4.879, 6.094, 21.051], [7.005, 4.233, 17.47], [3.13, 8.757, 22.144], [6.639, 7.51, 20.565], [3.132, 7.503, 20.562], [3.131, 10.228, 20.754], [4.873, 4.655, 22.582], [7.068, 9.55, 17.9], [3.204, 7.828, 16.375], [1.378, 7.462, 22.51], [4.923, 1.103, 18.92], [1.266, 4.944, 17.126], [8.304, 5.727, 16.767], [8.388, 7.466, 22.522], [6.628, 4.982, 20.768], [5.42, 9.124, 15.628], [8.377, 0.85, 21.046], [1.378, 6.089, 21.043], [1.859, 7.605, 14.63], [4.872, 2.212, 22.528], [6.556, 1.246, 16.732], [4.884, 7.462, 22.52], [8.378, 4.66, 22.579], [10.128, 4.976, 20.758], [4.976, 6.279, 18.972], [6.634, 8.76, 22.15], [10.124, 3.506, 22.15], [1.38, 9.903, 22.565], [8.376, 9.42, 15.155], [3.01, 0.754, 14.102], [9.741, 9.404, 17.715], [5.12, 5.097, 17.344], [3.457, 5.258, 14.429], [3.17, 5.477, 17.488], [2.801, 2.407, 14.765], [4.952, 5.517, 15.496], [10.169, 1.188, 16.727], [4.838, 7.436, 15.394]]}, "structure_after_r2SCAN": {"cell_angstrom": [10.5, 10.5, 28.0], "elements": "Si O Si O O O O O O Si O O O O Si Si O Si O Si O O O O Si O Si Si O O Si O O Si Si Si O O O Si O Si O O O Si Si Si Si O O O O O O O O O O O Si Si O O Si O O Si O O O O O O O Hf Hf O O Hf O O O Hf O O Hf O Hf O O Hf O Hf O O Hf Hf O O Hf O O Hf O O O O Hf Hf Hf O O O O O Hf O Hf O O O O O O O O Hf Hf O O O Hf Hf Hf O O O O O O Hf Hf O O O O Ga Ga O Ga O O Ga", "tags": "0001010000110101000111100111100111110110010100100001100100011101111000111121211111212121212121111122121121212222111221222221121112212212122212221111111111", "positions_angstrom": [[9.522, 5.212, 6.64], [1.116, 10.161, 7.851], [8.882, 2.516, 6.633], [2.484, 9.673, 11.953], [2.77, 6.05, 5.808], [8.355, 3.049, 12.646], [8.828, 3.955, 5.856], [6.67, 3.954, 9.206], [2.35, 8.626, 5.926], [1.227, 9.735, 6.261], [0.969, 7.284, 12.627], [9.605, 5.383, 12.662], [7.623, 1.512, 6.366], [4.132, 8.331, 10.233], [9.323, 7.994, 6.58], [3.415, 4.424, 9.372], [2.025, 3.406, 5.545], [4.542, 7.228, 9.091], [2.175, 1.933, 7.596], [3.294, 0.525, 12.445], [8.565, 1.246, 10.724], [0.868, 1.794, 9.825], [2.716, 1.826, 11.652], [5.944, 7.46, 8.272], [6.15, 8.318, 6.892], [4.823, 10.54, 12.172], [9.999, 6.886, 12.172], [10.383, 8.122, 9.606], [2.843, 0.078, 9.549], [8.635, 5.38, 8.008], [1.447, 2.0, 6.139], [6.977, 9.71, 10.751], [6.233, 2.295, 11.142], [7.88, 8.13, 13.957], [9.484, 3.971, 11.911], [1.569, 2.745, 10.971], [1.71, 0.561, 5.418], [4.271, 3.09, 9.616], [6.522, 8.56, 13.1], [3.375, 7.465, 6.376], [9.518, 6.581, 5.798], [7.598, 1.842, 11.892], [7.717, 8.217, 6.472], [4.309, 5.746, 9.719], [3.365, 7.484, 8.001], [2.111, 4.739, 6.522], [2.73, 9.175, 10.385], [8.258, 4.146, 8.983], [6.875, 0.624, 7.532], [3.033, 4.495, 7.817], [9.944, 7.774, 8.086], [7.206, 0.654, 12.923], [0.392, 3.158, 12.001], [5.924, 9.937, 6.985], [8.842, 2.826, 8.231], [9.65, 9.464, 10.135], [4.935, 7.755, 5.921], [0.576, 4.932, 7.02], [10.242, 9.147, 5.892], [1.471, 8.301, 9.876], [8.304, 10.316, 9.993], [5.8, 2.674, 9.634], [5.98, 1.523, 8.525], [9.872, 6.917, 10.554], [6.32, 9.931, 12.252], [9.015, 4.228, 10.394], [9.016, 7.994, 12.822], [1.67, 0.915, 8.748], [10.326, 1.927, 6.262], [8.086, 10.448, 8.378], [2.122, 4.136, 10.315], [3.108, 3.876, 13.36], [1.942, 3.205, 16.053], [1.536, 5.936, 14.933], [1.042, 4.881, 22.247], [0.857, 10.432, 16.726], [8.047, 6.326, 20.717], [4.366, 8.994, 18.14], [6.164, 7.025, 16.56], [9.977, 7.866, 18.142], [9.411, 4.244, 16.918], [0.942, 1.233, 18.537], [6.29, 2.491, 20.241], [9.876, 2.603, 18.032], [1.036, 2.438, 22.184], [4.338, 3.587, 17.745], [2.791, 3.734, 21.823], [0.967, 6.481, 18.591], [6.292, 3.74, 21.827], [2.804, 0.775, 16.743], [4.545, 10.132, 22.244], [2.684, 2.462, 17.99], [9.789, 7.733, 20.226], [2.838, 7.545, 18.012], [8.038, 1.712, 18.456], [1.274, 8.91, 17.977], [8.048, 0.201, 16.389], [4.726, 10.466, 16.779], [6.295, 10.46, 20.43], [8.048, 10.138, 22.241], [6.165, 2.608, 18.042], [2.795, 5.204, 20.432], [0.875, 9.477, 15.045], [6.162, 8.026, 18.232], [9.792, 10.46, 20.42], [1.091, 3.742, 18.315], [2.79, 2.483, 20.236], [9.931, 6.714, 16.522], [4.545, 1.075, 20.721], [9.795, 8.987, 21.81], [1.043, 1.072, 20.709], [9.784, 2.487, 20.23], [3.626, 7.259, 13.603], [7.792, 6.691, 14.697], [8.054, 6.863, 18.41], [8.043, 2.445, 22.193], [4.545, 6.323, 20.72], [6.647, 4.445, 17.246], [2.796, 8.986, 21.814], [6.305, 7.739, 20.235], [2.799, 7.732, 20.231], [2.797, 10.456, 20.423], [4.539, 4.884, 22.252], [6.744, 9.781, 17.602], [3.045, 8.018, 16.062], [1.045, 7.69, 22.179], [4.602, 1.299, 18.597], [0.951, 5.16, 16.779], [8.002, 5.839, 16.5], [8.055, 7.695, 22.192], [6.294, 5.211, 20.438], [5.156, 9.364, 15.276], [8.043, 1.079, 20.715], [1.044, 6.318, 20.713], [1.799, 7.889, 14.3], [4.538, 2.441, 22.197], [6.239, 1.441, 16.393], [4.55, 7.691, 22.19], [8.044, 4.889, 22.248], [9.794, 5.205, 20.427], [4.691, 6.482, 18.629], [6.3, 8.988, 21.82], [9.79, 3.735, 21.819], [1.046, 10.132, 22.234], [8.159, 9.366, 14.979], [3.054, 0.926, 14.003], [9.429, 9.629, 17.433], [4.759, 5.264, 17.077], [3.231, 5.463, 14.133], [2.835, 5.676, 17.227], [2.624, 2.605, 14.485], [4.689, 5.605, 15.251], [9.821, 1.377, 16.379], [4.761, 7.579, 15.136]]}, "run_times": ["melt and quench of 2 cells with the learned potential PET-MAD, 64 runs (154 atoms): 1,950 to 4,652 s each on 4 vCPUs (AMD EPYC, Intel Xeon).", "r²SCAN relaxation, 128 runs (154 atoms): 86 to 663 s each on 16 vCPUs (AMD EPYC, Intel Xeon).", "HSE06 single point, 4 runs (154 atoms): 330 to 685 s each on 16 vCPUs (AMD EPYC, Intel Xeon)."]}